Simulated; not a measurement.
{"formula": "Na3Sn2ClF6", "space_group": "R-3c", "property": "point defect", "of": {"defect": "F vacancy"}, "method": {"name": "r²SCAN supercell at one k-point, searched from several starting structures in PBEsol, corrected for its size, and set against HSE06's band edges", "program": "VASP 6.6.1, with our DFT code for the band edges and the permittivity, and pydefect 0.10.1 for the correction", "known_error": "Seven anion vacancies' levels were 0.6 eV from measured ones on average; formation energies were 0.5 eV off for Schottky and Frenkel pairs, nearly all in halides, and a like calculation of neutral oxygen vacancies was 0.8 eV off."}, "notes": ["Charges from +1 to −1 were calculated, in a supercell of 72 atoms whose images lie 9.9 Å apart. There, at one mean-value k-point, away from Γ, VASP relaxed six defect structures with PBEsol, and then, with r²SCAN, the best at each charge that the defect held. A relaxation stops, often at its first step in the second functional, once it is predicted to gain under 4 meV more in the first or 8 meV in the second, and that gain is counted. One that runs out of steps may have up to 50 meV left. The size correction (after Kumagai and Oba) uses a static permittivity of 6.1 to 13.3 by axis.", "The remaining notes are on the crystal's structure and ground state.", "The gap of a halide in r²SCAN is typically 25 to 35% too narrow, by our tests."], "caution": "Some of these results are doubtful; see the notes after them.", "values": {"host_band_gap_eV": 4.23, "stable_charges": [1, 0, -1], "transition_levels": [{"charges": "+1/0", "above_valence_band_eV": 2.47, "below_conduction_band_eV": 1.77, "kind": "electron localised at the defect"}, {"charges": "0/-1", "above_valence_band_eV": null, "below_conduction_band_eV": null}], "formation_energy_with_fermi_level_at_valence_band_top_eV": {"+1": -1.37, "0": 1.1, "-1": 5.15}, "formation_energy_with_fermi_level_in_mid_gap_eV": 0.75, "growth_for_these_energies": {"favours_the_defect": "most", "chemical_potentials_from_elements_at_0_K_eV": {"F": -3.73}, "in_equilibrium_with": ["elemental Sn", "solid NaCl from the Materials Project", "solid Na₄Sn₃F₁₀ from the Materials Project"]}, "opposite_growth": {"chemical_potentials_from_elements_at_0_K_eV": {"F": -3.55}, "in_equilibrium_with": ["solid NaCl from the Materials Project", "solid NaSn₂F₅ from the Materials Project", "solid Na₂SnF₆ from the Materials Project"], "adds_to_formation_energy_eV": 0.18}, "unpaired_electrons": {"+1": 0, "0": 1, "-1": 0}, "capture_of_a_carrier": {"charge_before": 0, "captures": "hole", "zero_phonon_line_eV": 2.47, "relaxation_energy_eV": 1.2, "mean_phonon_energy_meV": 36, "huang_rhys_factor": 33.6, "classical_barrier_to_nonradiative_capture_eV": 0.34, "emission_peak_if_radiative_eV": 1.27, "emission_width_at_300_K_eV": 0.63}}, "structure": {"cell": {"a": 5.722, "c": 42.993}, "sites": [["Na", "6b", 0, 0, 0], ["Na", "12c", 0, 0, 0.1844], ["Sn", "12c", 0, 0, 0.1081], ["Cl", "6a", 0, 0, 0.25], ["F", "36f", 0.0434, 0.418, 0.3069]], "relaxed_in": "r²SCAN", "starting_structure": "a calculated one from the Materials Cloud three-dimensional crystals database, as copied in the data set Massive Atomic Diversity"}, "ground_state": {"method": "r²SCAN", "program": "our DFT code", "energy_above_hull_meV_per_atom": 0, "magnetic_order": "none"}, "notes_on_the_results": {"notes": ["Aligned by the mean electrostatic potential, HSE06's valence-band top lies 0.42 eV below r²SCAN's, and its conduction-band bottom 0.16 eV above r²SCAN's, whose gap is 3.65 eV with the supercell's settings. These values leave out spin–orbit coupling, which narrows the ground state's gap by 0.02 eV. Unless it is said below, a deep level stays put while those edges move, so its depth changes by that edge's shift.", "At the level (+1/0) the electron is localised on a pair of Sn that were 3.68 Å apart. Its energy is taken from the orbital that it fills, in the distorted cell with that orbital empty, since r²SCAN would spread it out, and moves with the conduction-band bottom from r²SCAN to HSE06. The level (0/−1) isn't settled, since if the localised electron comes out too deep, it comes out too near the conduction band. The crossing (+1/−1) doesn't depend on that, and lies 3.26 eV above the valence-band top.", "At a charge of +1, its nearest Sn (at first 2.08 Å away) moves about 0.4 Å outwards, and its 3 nearest Na (at first 2.27 to 2.45 Å away) move about 0.15 Å outwards. At a charge of −1, its nearest Sn (at first 2.08 Å away) moves about 0.05 Å inwards, and its 3 nearest Na (at first 2.27 to 2.45 Å away) move by up to 0.1 Å outwards and 0.1 Å inwards. At a charge of 0 the defect has the localised electron. It is shared by two Sn, which close from 3.68 to 3.28 Å and hold 50% and 22% of its orbital.", "At a charge of 0 the defect can capture a hole from the valence-band top, which frees 2.47 eV. The atoms then move, by 7.7 amu^½ Å in mass-weighted distance, and give 1.20 eV to phonons, so the emission peaks at 1.27 eV. Of that relaxation, 0.41 eV is the correction for the cell's size, mostly for the ions' polarisation beyond it. The motion and its forces are only those within the cell. By the forces that set off that motion, the phonons' mean energy is 36 meV, and so the Huang–Rhys factor is 34. That makes the band 0.49 eV wide at half its height in the cold, and 0.63 eV at 300 K. The two states' parabolas cross 0.34 eV up, which is the classical barrier to capture without light. Any error in HSE06's gap passes into these energies. Stiff modes rule the phonons' mean energy, so the Huang–Rhys factor is a lower bound. The hole is taken from its band's edge, though by this method it first traps itself in this crystal, by 1.35 eV, which would lower the zero-phonon line by as much. In our tests in GaN, this method's emission peaks were 0.15 to 0.9 eV too low.", "By this method an electron also traps itself in the perfect crystal, by 0.79 eV, so no more than the rest of its depth binds it to the defect.", "These numbers aren't settled, and are only for information. Counted from the valence-band top, the runs put the level (0/−1) at 4.05 eV.", "Cl₂ and F₂ are taken as no richer than at 1000 K and 1 bar, and all else is at 0 K. With the Fermi level less than 1.37 eV above the valence-band top its energy is below zero, so it would form until it had pushed the Fermi level back.", "HSE06 often makes so wide a gap too narrow, by a few tenths of an eV or, in the widest, by over 2 eV, so levels may lie further from one edge or both than is given, and one just inside the true gap may be missed. The edges' error also passes into the formation energies of charged states, and of those with a shallow or localised carrier."]}, "run_times": {"this_property": ["Our DFT code, r²SCAN single point (24 atoms, 32 k-points): 11 s on 4 vCPUs (AMD EPYC).", "Our DFT code, HSE06 single point with band energies (24 atoms, 16 k-points, bands at 2 k-points): 75 s on 16 vCPUs (AMD EPYC).", "Our DFT code, r²SCAN single point with band energies (24 atoms, 50 k-points, bands at 4 k-points): 13 s on 4 vCPUs (AMD EPYC).", "Our DFT code, r²SCAN DFPT Γ-point phonons, permittivity and Born charges with their ground state (24 atoms, 32 k-points, further k-points of its own for the field's response): 70 s on 16 vCPUs (AMD EPYC).", "pydefect, finite-size charge corrections, 8 runs: 2 to 3 s each on 4 vCPUs, summing to 19 s.", "Its runs, timed or not, include those on the perfect crystal, and any on an element, but not those behind its hull of competing phases."]}}